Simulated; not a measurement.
{"series": "Ions by the loss of Me from MoMeClₙ, in the gas", "what_changes": "the number of Cl ligands, n", "about": "These values are gathered from the members' own records, and the series may have further members that aren't given here. A pair of members is compared in the methods that have both. The methods disagree on it if two put it in opposite orders, each by more than any stated margin, and it's otherwise too close to tell if one is within that margin. Signs are counted likewise. A percentage is null where the mean size is within the margin. Agreement between methods doesn't show that they're right.", "quantities": [{"quantity": "the threshold at 0 K of dissociative attachment, with the electron on what is lost, in eV", "methods_and_checks": ["A threshold is the least energy that an electron has to bring for the parts at rest, with no barrier or resonance calculated, and a negative one means that the step gives out energy. Single points in PySCF, in a triple-zeta basis with diffuse functions (quadruple zeta for CCSD(T)), on ωB97X-D3(BJ) structures, with a shared spin–orbit shift and, unless the value is vertical, zero-point energy. A member may never have been made. Each ion has the lowest form that any start reached. Other isomers weren't searched for, and may lie lower. Thresholds of attachment aren't checked against measurements."], "members": [{"member": "e⁻ + MoMe → Mo + CH3⁻", "ωB97M-V": 2.02, "PBE0-D3(BJ)": 2.12, "r²SCAN-D4": 2.07, "B2GP-PLYP-D3(BJ)": 2.15, "CCSD(T)": 1.98}, {"member": "e⁻ + MoMeCl → MoCl + CH3⁻", "ωB97M-V": 2.27, "PBE0-D3(BJ)": 2.37, "r²SCAN-D4": 2.35, "B2GP-PLYP-D3(BJ)": 2.37, "CCSD(T)": 2.26}, {"member": "e⁻ + MoMeCl2 → MoCl2 + CH3⁻", "ωB97M-V": 2.41, "PBE0-D3(BJ)": 2.53, "r²SCAN-D4": 2.51, "B2GP-PLYP-D3(BJ)": 2.53, "CCSD(T)": 2.4}, {"member": "e⁻ + MoMeCl3 → MoCl3 + CH3⁻", "ωB97M-V": 2.17, "PBE0-D3(BJ)": 2.34, "r²SCAN-D4": 2.43, "B2GP-PLYP-D3(BJ)": 2.37, "CCSD(T)": 2.19}, {"member": "e⁻ + MoMeCl4 → MoCl4 + CH3⁻", "ωB97M-V": 0.86, "PBE0-D3(BJ)": 1.03, "r²SCAN-D4": 1.08, "B2GP-PLYP-D3(BJ)": 1.12, "CCSD(T)": 1.0}, {"member": "e⁻ + MoMeCl5 → MoCl5 + CH3⁻", "ωB97M-V": 0.27, "PBE0-D3(BJ)": 0.47, "r²SCAN-D4": 0.57, "B2GP-PLYP-D3(BJ)": 0.66, "CCSD(T)": 0.51}], "agreement": {"margin": 0.05, "all methods": {"on_each_member's_sign": {"agree": 6, "disagree": 0}, "on_each_pair's_order": {"agree": 14, "disagree": 1}}, "PBE0-D3(BJ) against ωB97M-V": {"on_each_member's_sign": {"agree": 6, "disagree": 0}, "on_each_pair's_order": {"agree": 14, "disagree": 0, "too_close_to_tell": 1}, "mean_difference": 0.143, "mean_absolute_difference_as_percent_of_the_mean_size": 8.6, "mean_absolute_difference_in_changes_between_members_as_percent_of_their_mean_size": 5.0}, "r²SCAN-D4 against ωB97M-V": {"on_each_member's_sign": {"agree": 6, "disagree": 0}, "on_each_pair's_order": {"agree": 14, "disagree": 1}, "mean_difference": 0.168, "mean_absolute_difference_as_percent_of_the_mean_size": 10.1, "mean_absolute_difference_in_changes_between_members_as_percent_of_their_mean_size": 12.7}, "B2GP-PLYP-D3(BJ) against ωB97M-V": {"on_each_member's_sign": {"agree": 6, "disagree": 0}, "on_each_pair's_order": {"agree": 14, "disagree": 0, "too_close_to_tell": 1}, "mean_difference": 0.2, "mean_absolute_difference_as_percent_of_the_mean_size": 12.0, "mean_absolute_difference_in_changes_between_members_as_percent_of_their_mean_size": 12.9}, "CCSD(T) against ωB97M-V": {"on_each_member's_sign": {"agree": 6, "disagree": 0}, "on_each_pair's_order": {"agree": 15, "disagree": 0}, "mean_difference": 0.0567, "mean_absolute_difference_as_percent_of_the_mean_size": 4.6, "mean_absolute_difference_in_changes_between_members_as_percent_of_their_mean_size": 12.5}}}, {"quantity": "the threshold at 0 K of dissociative ionisation, in eV", "methods_and_checks": ["A threshold is the least energy that an electron has to bring for the parts at rest, with no barrier or resonance calculated, and a negative one means that the step gives out energy. Single points in PySCF, in a triple-zeta basis with diffuse functions (quadruple zeta for CCSD(T)), on ωB97X-D3(BJ) structures, with a shared spin–orbit shift and, unless the value is vertical, zero-point energy. A member may never have been made. Each ion has the lowest form that any start reached. Other isomers weren't searched for, and may lie lower. The check that follows covers only the members that are marked as within it. On 16 measured thresholds of dissociative ionisation (of halomethanes, three hydrides and three carbonyls), ωB97M-V is off by a mean of 0.25 eV (2.1%), which passes the limit of 3% that was set beforehand, as do its trends."], "members": [{"member": "e⁻ + MoMe → Mo⁺ + CH3 + 2 e⁻", "ωB97M-V": 8.99, "PBE0-D3(BJ)": 9.24, "r²SCAN-D4": 9.42, "B2GP-PLYP-D3(BJ)": 9.07, "CCSD(T)": 9.12}, {"member": "e⁻ + MoMeCl → MoCl⁺ + CH3 + 2 e⁻", "ωB97M-V": 10.32, "PBE0-D3(BJ)": 10.43, "r²SCAN-D4": 10.53, "B2GP-PLYP-D3(BJ)": 10.36, "CCSD(T)": 10.45}, {"member": "e⁻ + MoMeCl2 → MoCl2⁺ + CH3 + 2 e⁻", "ωB97M-V": 11.15, "PBE0-D3(BJ)": 11.09, "r²SCAN-D4": 10.91, "B2GP-PLYP-D3(BJ)": 11.04, "CCSD(T)": 11.08}, {"member": "e⁻ + MoMeCl3 → MoCl3⁺ + CH3 + 2 e⁻", "ωB97M-V": 11.33, "PBE0-D3(BJ)": 11.24, "r²SCAN-D4": 11.07, "B2GP-PLYP-D3(BJ)": 11.18, "CCSD(T)": 11.23}, {"member": "e⁻ + MoMeCl4 → MoCl4⁺ + CH3 + 2 e⁻", "ωB97M-V": 9.89, "PBE0-D3(BJ)": 9.76, "r²SCAN-D4": 9.57, "B2GP-PLYP-D3(BJ)": 9.68, "CCSD(T)": 9.84}, {"member": "e⁻ + MoMeCl5 → MoCl5⁺ + CH3 + 2 e⁻", "ωB97M-V": 9.78, "PBE0-D3(BJ)": 9.57, "r²SCAN-D4": 9.32, "B2GP-PLYP-D3(BJ)": 9.49, "CCSD(T)": 9.72}], "agreement": {"margin": 0.05, "all methods": {"on_each_member's_sign": {"agree": 6, "disagree": 0}, "on_each_pair's_order": {"agree": 14, "disagree": 1}}, "PBE0-D3(BJ) against ωB97M-V": {"on_each_member's_sign": {"agree": 6, "disagree": 0}, "on_each_pair's_order": {"agree": 15, "disagree": 0}, "mean_difference": -0.0217, "mean_absolute_difference_as_percent_of_the_mean_size": 1.4, "mean_absolute_difference_in_changes_between_members_as_percent_of_their_mean_size": 18.8}, "r²SCAN-D4 against ωB97M-V": {"on_each_member's_sign": {"agree": 6, "disagree": 0}, "on_each_pair's_order": {"agree": 14, "disagree": 1}, "mean_difference": -0.107, "mean_absolute_difference_as_percent_of_the_mean_size": 3.1, "mean_absolute_difference_in_changes_between_members_as_percent_of_their_mean_size": 37.3}, "B2GP-PLYP-D3(BJ) against ωB97M-V": {"on_each_member's_sign": {"agree": 6, "disagree": 0}, "on_each_pair's_order": {"agree": 15, "disagree": 0}, "mean_difference": -0.107, "mean_absolute_difference_as_percent_of_the_mean_size": 1.4, "mean_absolute_difference_in_changes_between_members_as_percent_of_their_mean_size": 16.3}, "CCSD(T) against ωB97M-V": {"on_each_member's_sign": {"agree": 6, "disagree": 0}, "on_each_pair's_order": {"agree": 15, "disagree": 0}, "mean_difference": -0.00333, "mean_absolute_difference_as_percent_of_the_mean_size": 0.9, "mean_absolute_difference_in_changes_between_members_as_percent_of_their_mean_size": 10.8}}}, {"quantity": "the threshold at 0 K of dissociative attachment, with the electron on what remains, in eV", "methods_and_checks": ["A threshold is the least energy that an electron has to bring for the parts at rest, with no barrier or resonance calculated, and a negative one means that the step gives out energy. Single points in PySCF, in a triple-zeta basis with diffuse functions (quadruple zeta for CCSD(T)), on ωB97X-D3(BJ) structures, with a shared spin–orbit shift and, unless the value is vertical, zero-point energy. A member may never have been made. Each ion has the lowest form that any start reached. Other isomers weren't searched for, and may lie lower. Thresholds of attachment aren't checked against measurements."], "members": [{"member": "e⁻ + MoMe → Mo⁻ + CH3", "ωB97M-V": 1.46, "PBE0-D3(BJ)": 1.7, "r²SCAN-D4": 1.62, "B2GP-PLYP-D3(BJ)": 1.53, "CCSD(T)": 1.33}, {"member": "e⁻ + MoMeCl → MoCl⁻ + CH3", "note": "The quintet of MoCl⁻ lies too close to its septet to be sure of its spin.", "ωB97M-V": 1.2, "PBE0-D3(BJ)": 1.16, "r²SCAN-D4": 1.05, "B2GP-PLYP-D3(BJ)": 1.25, "CCSD(T)": 1.08}, {"member": "e⁻ + MoMeCl2 → MoCl2⁻ + CH3", "ωB97M-V": 0.11, "PBE0-D3(BJ)": 0.07, "r²SCAN-D4": 0.05, "B2GP-PLYP-D3(BJ)": 0.12, "CCSD(T)": 0.01}, {"member": "e⁻ + MoMeCl3 → MoCl3⁻ + CH3", "ωB97M-V": -0.3, "PBE0-D3(BJ)": -0.13, "r²SCAN-D4": -0.01, "B2GP-PLYP-D3(BJ)": -0.07, "CCSD(T)": -0.24}, {"member": "e⁻ + MoMeCl4 → MoCl4⁻ + CH3", "note": "CCSD(T) is unsure, since its triples move it by 0.70 eV for this value.", "ωB97M-V": -2.01, "PBE0-D3(BJ)": -1.73, "r²SCAN-D4": -1.55, "B2GP-PLYP-D3(BJ)": -1.59, "CCSD(T)": -1.78}, {"member": "e⁻ + MoMeCl5 → MoCl5⁻ + CH3", "note": "ωB97M-V is 0.44 eV from CCSD(T) for this value, so the main value is unsure. CCSD(T) is unsure, since its triples move it by 0.91 eV for this value.", "ωB97M-V": -4.07, "PBE0-D3(BJ)": -3.7, "r²SCAN-D4": -3.45, "B2GP-PLYP-D3(BJ)": -3.37, "CCSD(T)": -3.63}], "agreement": {"margin": 0.05, "all methods": {"on_each_member's_sign": {"agree": 4, "disagree": 0, "too_close_to_tell": 2}, "on_each_pair's_order": {"agree": 15, "disagree": 0}}, "PBE0-D3(BJ) against ωB97M-V": {"on_each_member's_sign": {"agree": 6, "disagree": 0}, "on_each_pair's_order": {"agree": 15, "disagree": 0}, "mean_difference": 0.163, "mean_absolute_difference_as_percent_of_the_mean_size": 12.5, "mean_absolute_difference_in_changes_between_members_as_percent_of_their_mean_size": 8.2}, "r²SCAN-D4 against ωB97M-V": {"on_each_member's_sign": {"agree": 4, "disagree": 0, "too_close_to_tell": 2}, "on_each_pair's_order": {"agree": 15, "disagree": 0}, "mean_difference": 0.22, "mean_absolute_difference_as_percent_of_the_mean_size": 19.0, "mean_absolute_difference_in_changes_between_members_as_percent_of_their_mean_size": 14.7}, "B2GP-PLYP-D3(BJ) against ωB97M-V": {"on_each_member's_sign": {"agree": 6, "disagree": 0}, "on_each_pair's_order": {"agree": 15, "disagree": 0}, "mean_difference": 0.247, "mean_absolute_difference_as_percent_of_the_mean_size": 16.2, "mean_absolute_difference_in_changes_between_members_as_percent_of_their_mean_size": 12.5}, "CCSD(T) against ωB97M-V": {"on_each_member's_sign": {"agree": 5, "disagree": 0, "too_close_to_tell": 1}, "on_each_pair's_order": {"agree": 15, "disagree": 0}, "mean_difference": 0.0633, "mean_absolute_difference_as_percent_of_the_mean_size": 11.8, "mean_absolute_difference_in_changes_between_members_as_percent_of_their_mean_size": 10.8}}}]}